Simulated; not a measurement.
{"material": "A free film of rock salt (Fm-3m) AlN with (110) faces, 16 layers of cations thick, at its crystal's own lattice, bare", "series": ["A free film of rock salt (Fm-3m) AlN with (110) faces, at its crystal's own lattice, bare. What changes is the thickness.", "A free film of a compound in the phase rock salt (Fm-3m) with (110) faces, 16 layers of cations thick, at its crystal's own lattice, bare. What changes is the compound."], "method": "Plane-wave PAW DFT in VASP 6.6.1, with static nuclei and a 600 eV cutoff, on a neutral periodic film of Al16N16 with 14 Å of vacuum and a dipole correction. It was cut from the crystal's r²SCAN+rVV10 structure (indexed on a cell of 4.030, 4.030 and 4.030 Å at 90.0°, 90.0° and 90.0°), with a face of 2.850 × 4.030 Å at 90.0°. Energies are on a 5×2 k-mesh that is shifted off Γ. Levels are on a 6×4 one with Γ, which can miss a band's edge, and so are HSE06's energies, as differences from r²SCAN+rVV10's. One-shot HSE06 is HSE06's energy and levels on r²SCAN+rVV10's orbitals, without self-consistency. There is no vibrational energy, substrate or electrode. The learned potential PET-MAD, with an electrostatic term of ours, relaxed 124 arrangements of a face on 1 cut between the layers of cations, with the inside held, and then 10 whole films. It also relaxed 7 starts made from the forms that like films take at another thickness or strain, in a smaller cell or in a like compound. With steps from PET-MAD, r²SCAN+rVV10 relaxed 1 structure. No larger cell was searched, and no other phase unless this film or a like one fell into it. Every atom was free, with no symmetry. The other functionals' values are single points on that structure and on its crystal's. By our own marks, a film keeps its phase if at most a twentieth of its middle layers' bonds break, as few are new, and as vectors they lie within 0.35 Å of the crystal's on average. A bond that moves by over 1.2 Å counts as broken.", "known_errors": ["r²SCAN+rVV10's bare surface energies, as means over Wulff shapes, against 17 measured on oxides, nearly all by calorimetry on powders: 28% off on average (our mark is 25%), and 7 are too large in size; the changes between them are 79% off (mark 50%), and 37 of 49 go the right way. This missed our marks. The measurements disagree too: monoclinic ZrO2 has 3.45 J/m² by its heat of solution (Radha et al., 2009), and 1.93 by that of adsorbing water (Drazin and Castro, 2015).", "r²SCAN+rVV10's shifts of the outer atoms, against 18 from diffraction on TiO2, Al2O3, MgO and ZnO: 64% off on average (our mark is 40%), and 12 are too large in size; 16 of 18 have the right sign. This missed our marks.", "The crystals' ionisation energies in HSE06, one-shot or self-consistent, against 9 from photoemission on oxides and GaN: 7% off on average (our mark is 10%), and 3 are too large in size; the changes between them are 71% off (mark 50%), and 24 of 27 go the right way. This missed our marks.", "A search with twice the effort, from another seed, found a lower form, by over 0.02 J/m², in 0 of 40 bare films that keep their phase. The largest gain was 0.00 J/m², or 0% of their mean surface energy.", "The records give the forms so found, but a film with no such start may have missed as much.", "In PBEsol, Quantum ESPRESSO's energies for each area differ from VASP's by 1.1% on average, in 82 of our bare films.", "On average over the 39 of our bare AlN films that had both, one-shot HSE06 differs from self-consistent HSE06 by 0.2% in the energy for each area, +0.12 eV (+1.9%) in the ionisation energy and +0.01 eV (+0.3%) in the gap."], "thickness_at_the_crystal's_density_nm": 2.28, "r²SCAN+rVV10_phase": "Of the 48 bonds that its middle has as cut, it has broken 0, and it has made 0 new. As vectors they lie 0.00 Å from the crystal's. The coordination there is 6.0. So it keeps its phase.", "energies": {"about": "The film's energy over that of its crystal, for the area of its two faces, so it's their mean.", "surface_energy_J_per_m2": {"r²SCAN+rVV10": 3.817, "r²SCAN": 3.547, "PBEsol": 3.424, "LDA": 3.591, "one-shot HSE06": 3.527, "spread_as_percent_of_the_main_value": 10}, "the_compound's_usual_phase": "wurtzite (P6₃mc)", "the_film's_energy_over_that_phase's_crystal_meV_per_cation": {"r²SCAN+rVV10": 631.1, "r²SCAN": 648.9, "PBEsol": 513.9, "LDA": 509.8, "one-shot HSE06": 630.4}, "its_own_crystal's_part_of_that_meV_per_cation": {"r²SCAN+rVV10": 289.1, "r²SCAN": 331.0, "PBEsol": 207.2, "LDA": 188.1, "one-shot HSE06": 314.4}}, "r²SCAN+rVV10_stress": {"about": "The film's stress beyond its crystal's, as the mean of its two faces. It's positive where a face would shrink, and x is along the cell's first axis.", "surface_stress_N_per_m": {"xx": -8.59, "yy": 11.09, "xy": 0.01}}, "levels_eV": {"the_top's_vacuum_over_the_bottom's": {"r²SCAN+rVV10": 0.0, "r²SCAN": 0.0, "PBEsol": 0.0, "LDA": 0.0}, "about_the_edges": "Against the vacuum beside each face. The film's own edges are its last filled and first empty levels, wherever in the film they lie. The crystal's edges are those of the bulk, placed by the mean potential at the middle layers' cations, so they leave out surface states and confinement.", "the_film's_own_edges": {"r²SCAN+rVV10": {"top": {"ionisation_energy": 4.75, "electron_affinity": 3.15}, "bottom": {"ionisation_energy": 4.75, "electron_affinity": 3.15}, "gap": 1.61}, "one-shot HSE06": {"top": {"ionisation_energy": 5.39, "electron_affinity": 2.96}, "bottom": {"ionisation_energy": 5.39, "electron_affinity": 2.96}, "gap": 2.44}}, "the_crystal's_edges": {"r²SCAN+rVV10": {"top": {"ionisation_energy": 5.56, "electron_affinity": 0.0}, "bottom": {"ionisation_energy": 5.56, "electron_affinity": 0.0}, "gap": 5.56}, "one-shot HSE06": {"top": {"ionisation_energy": 6.11, "electron_affinity": 0.13}, "bottom": {"ionisation_energy": 6.11, "electron_affinity": 0.13}, "gap": 5.98}}}, "r²SCAN+rVV10_structure": {"about": "Coordinations are Hoppe's effective ones, with their weighted bond lengths. An anion's charge is Bader's, with its hydrogens'. A face's anions are those down to 1.2 Å under its outer layer of cations.", "space_group_within_0.05_A": "Pmmn", "its_cut_leaves_two_like_faces": true, "the_crystal": {"coordination": 6.0, "bond_A": 2.015, "bader_charge_e": 2.48, "anions": ["1 N on 6 cations at 2.01 Å, -2.48 e"]}, "layers_of_cations_from_the_top": {"coordination": [3.9, 5.8, 6.0, 6.0, 6.0, 6.0, 6.0, 6.0, 6.0, 6.0, 6.0, 6.0, 6.0, 6.0, 5.8, 3.9], "bond_A": [1.958, 1.995, 2.016, 2.013, 2.016, 2.015, 2.015, 2.015, 2.015, 2.015, 2.015, 2.016, 2.013, 2.016, 1.995, 1.958], "bader_charge_e": [2.29, 2.46, 2.47, 2.47, 2.47, 2.47, 2.47, 2.47, 2.47, 2.47, 2.47, 2.47, 2.47, 2.47, 2.46, 2.29]}, "spacings_between_them_A": [1.202, 1.552, 1.375, 1.449, 1.415, 1.43, 1.423, 1.427, 1.423, 1.43, 1.415, 1.449, 1.375, 1.552, 1.202], "their_changes_from_the_crystal's_percent": [-15.6, 9.0, -3.5, 1.7, -0.7, 0.4, -0.1, 0.2, -0.1, 0.4, -0.7, 1.7, -3.5, 9.0, -15.6], "each_face's_anions_and_any_foreign_ones_inside": {"top": ["1 N on 4 cations at 1.97 Å, -2.27 e"], "bottom": ["1 N on 4 cations at 1.97 Å, -2.27 e"]}, "cell_A": [[2.85, 0.0, 0.0], [0.0, 4.03, 0.0], [0.0, 0.0, 35.3]], "fractional_positions": {"N": "0.9994 0.5000 0.8017; 0.4994 0.0000 0.7629; 0.9994 0.5000 0.7218; 0.4994 0.0000 0.6818; 0.9994 0.4999 0.6413; 0.4994 0.9999 0.6010; 0.9993 0.4999 0.5606; 0.4993 0.9999 0.5202; 0.9992 0.4999 0.4798; 0.4992 0.9998 0.4394; 0.9991 0.4998 0.3990; 0.4990 0.9998 0.3587; 0.9988 0.4998 0.3182; 0.4988 0.9998 0.2782; 0.9987 0.4998 0.2371; 0.4986 0.9998 0.1983", "Al": "0.9994 0.0000 0.7991; 0.4994 0.5000 0.7651; 0.9994 0.0000 0.7211; 0.4994 0.5000 0.6822; 0.9994 0.9999 0.6411; 0.4994 0.4999 0.6010; 0.9993 0.9999 0.5605; 0.4993 0.4999 0.5202; 0.9992 0.9999 0.4798; 0.4992 0.4998 0.4395; 0.9991 0.9998 0.3990; 0.4990 0.4998 0.3589; 0.9989 0.9998 0.3178; 0.4987 0.4998 0.2789; 0.9986 0.9998 0.2349; 0.4986 0.4998 0.2009"}}, "run_times": ["a crystal's r²SCAN+rVV10 relaxation in VASP, with steps from PET-MAD, 2 runs (2 to 4 atoms): 84 to 162 s each on 8 vCPUs (AMD EPYC).", "a search of the faces with the learned potential PET-MAD, 2 runs (32 atoms): 83 to 88 s each on 16 vCPUs (AMD EPYC, Intel Xeon).", "a film's r²SCAN+rVV10 relaxation in VASP, with steps from PET-MAD (32 atoms): 455 s on 16 vCPUs (AMD EPYC).", "relaxations with the learned potential PET-MAD (32 atoms): 24 s on 8 vCPUs (Intel Xeon).", "a film's single points in VASP, in r²SCAN+rVV10, r²SCAN, PBEsol and the LDA, with Bader's charges by critic2 (32 atoms): 365 s on 16 vCPUs (Intel Xeon).", "a film's one-shot HSE06 single point in VASP, after one in r²SCAN+rVV10 (32 atoms): 386 s on 16 vCPUs (AMD EPYC).", "a crystal's single points in VASP, in r²SCAN+rVV10, r²SCAN, PBEsol and the LDA, with Bader's charges by critic2, 3 runs (2 to 4 atoms): 77 to 229 s each on 8 vCPUs (AMD EPYC).", "a crystal's one-shot HSE06 single point in VASP, after one in r²SCAN+rVV10, 3 runs (2 to 4 atoms): 55 to 73 s each on 8 vCPUs (AMD EPYC)."]}